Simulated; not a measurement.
{"formula": "RbMn(PO4)2", "space_group": "P-1", "property": "Bader charges", "method": {"name": "r²SCAN+U (U = 1.7 eV on Mn), with Bader's analysis of the density", "program": "our DFT code", "known_error": "In our tests on over 100 crystals, our DFT code's and VASP's mean charges of an element differed by 0.01 e in the median, and by about 0.3 e at most, in perchlorates, where our DFT code's match a calculation with all the electrons."}, "notes": ["Sites are numbered by element in the order of the structure's list, and are given only where an element's atoms differ by 0.05 e or more.", "A Bader charge is not an oxidation state: in a salt it's usually smaller, and in an alloy it also counts how the atoms share the space.", "Our own script averages the atoms' charges, and gives any maximum of the density on a bond between two like atoms of a non-metal or metalloid to those atoms.", "The remaining notes are on the crystal's structure and ground state.", "In our tests on oxides, the gap in r²SCAN with a U missed measured ones by 0.5 eV on average, and was about as often too wide as too narrow.", "r²SCAN+U can choose the wrong magnetic order, or give one to a crystal that really has none."], "values": {"mean_charges_e": {"Rb": 0.91, "Mn": 2.14, "P": 3.87, "O": -1.35}, "charges_of_unlike_sites_e": {"O1": -1.4, "O2": -1.39, "O3": -1.2, "O4": -1.41}, "mean_basin_volumes_Å3": {"Rb": 26.7, "Mn": 6.5, "P": 2.9, "O": 15.3}}, "structure": {"cell": {"a": 4.713, "b": 4.751, "c": 8.533, "alpha": 87.01, "beta": 88.11, "gamma": 60.48}, "sites": [["Rb", "1a", 0, 0, 0], ["Mn", "1b", 0, 0, 0.5], ["P", "2i", 0.3515, 0.35, 0.3106], ["O", "2i", 0.0698, 0.679, 0.3594], ["O", "2i", 0.3186, 0.693, 0.6376], ["O", "2i", 0.3226, 0.0595, 0.3915], ["O", "2i", 0.337, 0.3174, 0.1374]], "relaxed_in": "r²SCAN+U (U = 1.7 eV on Mn)", "starting_structure": "a calculated one from the Open Quantum Materials Database"}, "ground_state": {"method": "r²SCAN+U", "program": "our DFT code", "energy_above_hull_meV_per_atom": 92, "magnetic_order": "ferromagnetic"}, "notes_on_the_results": {"notes": ["The basins leave out 3% of the cell, where the density is under 0.001 electrons per bohr³.", "The remaining notes are on the crystal's structure and ground state.", "The crystal's relaxation began in space group P-3 with 12 atoms in the primitive cell, and didn't keep that symmetry."]}, "run_times": {"this_property": ["Our DFT code, r²SCAN+U single point with Bader charges (12 atoms, 256 k-points, spin-polarised): 37 s on 16 vCPUs (Intel Xeon)."]}}